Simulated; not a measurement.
{"title": "NH₃(g) + CH₃* → NH₂* + CH₄(g), at a surface Ga atom on Al₀.₅Ga₀.₅N(10-10)", "sort": "exchange with a surface group", "process": "epitaxy on Al₀.₅Ga₀.₅N from the vapour, or its doping, pretreatment or contamination", "equation": "NH₃(g) + CH₃* → NH₂* + CH₄(g)", "surface": "Al₀.₅Ga₀.₅N(10-10): the unreconstructed m-plane. It is clean but for the reacting site. The site is two bonded surface atoms (Ga and N), of which the first bears CH₃ and the second H. The step takes place at the first of those two atoms. In the equation, * marks a group on the surface.", "molecules": ["ammonia"], "series": [{"series": "exchange with a surface group, as the crystal changes (reaction: NH₃(g) + CH₃* → NH₂* + CH₄(g); face: (10-10); cover of the other sites: none; other atom's group: H)", "what_changes": "the crystal", "here": "Al₀.₅Ga₀.₅N, at a surface Ga atom"}], "method": {"slab": "The slab has 6 atomic layers, and was built at the weighted mean of the r²SCAN+rVV10 lattice constants of GaN and AlN. Its atoms are in one fixed random arrangement, apart from the site's, and other arrangements would give other values. Its lowest two layers are held, as is the underside's ending of H. The top's reconstruction and cover were chosen, and weren't tested against others. For this record DFT relaxed all but the 48 held atoms of the slab's 117 (Al₂₃Ga₂₅CH₂₀N₄₈), in a periodic cell of 12.56 by 10.15 Å at 90° (1.27 nm²) that is 25 Å high.", "dft": "Plane-wave PAW DFT in our DFT code, with a cutoff of 510 eV (around which the plane waves fade out), a 2×2 mesh of k-points shifted from Γ by 0.5 and 0.5 of a step, Gaussian smearing of 0.02 eV and a dipole correction. Each gas is one molecule in a box, at the same cutoff. Structures were converged on r²SCAN+rVV10's own forces, to 0.03 eV/Å unless a doubt says otherwise, by our optimiser, in which a learned potential only chooses the next point. Each energy is then a single point with a search for lower electronic states, magnetic ones included. The values in HSE06-D3(BJ), rev-vdW-DF2, RPBE and ωB97M-V are such single points on r²SCAN+rVV10's structures, and not those methods' own minima or saddles. RPBE has no dispersion term, so can put a state that dispersion binds, as it does a large adsorbed molecule, far too high.", "search": "Paths were searched with the potential PET-MAD (PET-MAD-S 1.6, learned from r²SCAN without spin), with D3(BJ) added. From 1 choice of reacting atoms it relaxed 107 poses with the bonds half made, tried to climb from 13 of them to saddles, and drove the bonds from 10 other starts, and found 15 paths, repeats included. 4 of the lowest paths were then tried in DFT. The record gives one that runs downhill from the gas if there is one, and otherwise the lowest, preferring those without side reactions. Each saddle has a negative curvature in DFT, and was followed down on both sides. A lower path, or another reaction altogether, may exist. Any barrier between the gas and the path's start wasn't searched for in DFT.", "zero_point_terms": "They are harmonic, from the vibrations of 13 atoms at and around the reacting bonds, with all the others held. Each is for r²SCAN+rVV10's own states, and needn't suit a method whose value is between others.", "warnings": "The optimiser's points go through the program's interface for dynamics, which can warn of a trajectory's energy whenever the search jumps to an unrelated structure. A real change of electronic state at a given structure shows against its single point, and is then listed as a doubt."}, "known_errors": ["This sort of step hasn't been checked against measurements. Where 17 of our saddles' energies from the gas were set against experiments, mostly for small molecules on silicon and metals, r²SCAN+rVV10 was off by 0.38 eV on average (70% of their mean size), and too low in 16. On the same structures the error was 0.30 eV (55%) in rev-vdW-DF2, 0.28 eV (51%) in RPBE.", "In 94 random steps of this kind, a second search with two to four times the tries found a path more than 0.1 eV lower, or one with no barrier, in 6, where barriers averaged 1.0 eV. Six slower ones hadn't ended, and neither search can find a mechanism that wasn't among its routes.", "On our structures, mostly of non-metals, VASP's single points repeated 133 of r²SCAN+rVV10's barriers to 0.008 eV on average (1% of their mean size), and 159 reaction energies to 0.012 eV (1%). A finer k-mesh moved such values by under 0.01 eV on average (under 1%), and by 0.17 eV at most.", "Energies are electronic ones, extrapolated to no smearing, with no zero-point, thermal or entropy terms and no spin–orbit coupling. They hold for this slab and coverage, and the slab's size wasn't varied for this case."], "doubts": ["Some of these results are doubtful; see the notes after them."], "reacting_bonds": {"site_and_mechanism": "the molecule's H atom bonds to the surface group's C atom, and the rest of the molecule stays on the surface", "bonds_to_form": ["H119–C114"], "bonds_to_break": ["N118–H119", "Ga2–C114"], "pairs_that_the_search_drew_together": ["N118–Ga2"]}, "outcome": "One saddle was found on the path.", "values": [{"quantity": "barrier, for a later part of the step", "definition": "The energy of the saddle less that of the adsorbed complex. The path itself starts 0.36 eV above the latter, and no barrier between those two was calculated.", "eV": {"r²SCAN+rVV10": 1.43, "HSE06-D3(BJ)": 1.49, "rev-vdW-DF2": 1.41, "RPBE": 1.53, "ωB97M-V": 1.59}, "agreement": "The slab's 4 methods with dispersion span 0.18 eV, or 13% of r²SCAN+rVV10's value.", "zero_point_term_to_add_eV": {"r²SCAN+rVV10": -0.14}}, {"quantity": "saddle's energy from the gas, for a later part of the step", "definition": "The energy of the saddle less that of the reactants apart. It's negative where the saddle lies below the gas's level.", "eV": {"r²SCAN+rVV10": -0.18, "HSE06-D3(BJ)": -0.11, "rev-vdW-DF2": -0.05, "RPBE": 0.5, "ωB97M-V": 0.02}, "agreement": "The slab's 4 methods with dispersion lie on both sides of zero, and span 0.20 eV, or 111% of r²SCAN+rVV10's value. RPBE, without dispersion, has the opposite sign to r²SCAN+rVV10.", "zero_point_term_to_add_eV": {"r²SCAN+rVV10": -0.03}}, {"quantity": "reverse barrier, for a part of the step", "definition": "The energy of the saddle less that of the path's end.", "eV": {"r²SCAN+rVV10": 0.56, "HSE06-D3(BJ)": 0.59, "rev-vdW-DF2": 0.58, "RPBE": 0.76, "ωB97M-V": 0.76}, "agreement": "The slab's 4 methods with dispersion span 0.20 eV, or 36% of r²SCAN+rVV10's value.", "zero_point_term_to_add_eV": {"r²SCAN+rVV10": -0.07}}, {"quantity": "adsorption energy", "definition": "The energy of the adsorbed complex less that of the reactants apart. It's negative where the gas binds, before it reacts. Only places near the reacting sites were searched.", "eV": {"r²SCAN+rVV10": -1.61, "HSE06-D3(BJ)": -1.6, "rev-vdW-DF2": -1.46, "RPBE": -1.03, "ωB97M-V": -1.58}, "agreement": "The slab's 4 methods with dispersion agree on the sign, and span 0.15 eV, or 9% of r²SCAN+rVV10's value. RPBE, without dispersion, has the same sign as r²SCAN+rVV10.", "zero_point_term_to_add_eV": {"r²SCAN+rVV10": 0.11}}, {"quantity": "reaction energy", "definition": "The energy of the products apart less that of the reactants apart. It's negative where the step releases energy. The surface after was relaxed from this path's end, and may not be in its lowest form.", "eV": {"r²SCAN+rVV10": -0.46, "HSE06-D3(BJ)": -0.39, "rev-vdW-DF2": -0.42, "RPBE": -0.4, "ωB97M-V": -0.42}, "agreement": "The slab's 4 methods with dispersion agree on the sign, and span 0.07 eV, or 15% of r²SCAN+rVV10's value. RPBE, without dispersion, has the same sign as r²SCAN+rVV10.", "zero_point_term_to_add_eV": {"r²SCAN+rVV10": 0.0}}, {"quantity": "reaction energy to the lowest product found", "definition": "The same equation's energy, to the lowest product of a separate search over sites and conformers, which a learned potential proposed and DFT relaxed. No path to that product was calculated. This case's series take this value. In it Ga2 is bonded to N22, N23, N6 and N118; N118 is bonded to H121, H120, Ga2 and Ga1.", "eV": {"r²SCAN+rVV10": -0.63, "HSE06-D3(BJ)": -0.53, "rev-vdW-DF2": -0.62, "RPBE": -0.55, "ωB97M-V": -0.58}, "agreement": "The slab's 4 methods with dispersion agree on the sign, and span 0.10 eV, or 16% of r²SCAN+rVV10's value. RPBE, without dispersion, has the same sign as r²SCAN+rVV10."}, {"quantity": "reaction energy before anything leaves", "definition": "The energy of the path's end less that of the reactants apart.", "eV": {"r²SCAN+rVV10": -0.74, "HSE06-D3(BJ)": -0.7, "rev-vdW-DF2": -0.62, "RPBE": -0.27, "ωB97M-V": -0.74}, "agreement": "The slab's 4 methods with dispersion agree on the sign, and span 0.12 eV, or 16% of r²SCAN+rVV10's value. RPBE, without dispersion, has the same sign as r²SCAN+rVV10.", "zero_point_term_to_add_eV": {"r²SCAN+rVV10": 0.04}}, {"quantity": "desorption energy of what leaves", "definition": "The energy of the products apart less that of the path's end. It includes the surface's relaxation afterwards, and no barrier to it was searched for.", "eV": {"r²SCAN+rVV10": 0.29, "HSE06-D3(BJ)": 0.31, "rev-vdW-DF2": 0.21, "RPBE": -0.13, "ωB97M-V": 0.32}, "agreement": "The slab's 4 methods with dispersion agree on the sign, and span 0.11 eV, or 38% of r²SCAN+rVV10's value. RPBE, without dispersion, has the opposite sign to r²SCAN+rVV10.", "zero_point_term_to_add_eV": {"r²SCAN+rVV10": -0.04}}], "notes": ["No rate is given, since the barrier or the vibrations that were calculated don't support one."], "states": {"about": "All of these are r²SCAN+rVV10's, unless a key names another method. An atom's number is its place in the cell, and a bonded neighbour is any atom within about 1.3 times the sum of the covalent radii, which at a saddle can be a mere contact. Energies count from the surface before the step, with any arriving gas far away. An imaginary wavenumber is from DFT's curvature along a direction that the optimiser's model gave, so its size is a lower limit. Stiff vibrations are the harmonic ones above 1300 cm⁻¹, of the atoms around the reacting bonds alone. A slab's gap and edges are those of the whole thin slab at its k-points, surface states and underside included, so they aren't the material's own. Those points omit Γ, so they can overstate even the slab's gap, and serve only to compare states. Where a molecule has no bound empty level, its LUMO is a state of its box. The dipole is the whole cell's, and is positive where its positive end is on top.", "in_order": [{"state": "the surface before the step", "is": "a minimum", "lengths_Å": {"Ga2–C114": 1.95}, "stiff_vibrations_per_cm": [1453, 1459, 3019, 3086, 3128, 3439], "bonded_neighbours_Å": {"Ga2": "C114 1.95, N23 1.97, N22 1.97, N6 2.00", "C114": "H115 1.09, H116 1.09, H117 1.09, Ga2 1.95"}, "bader_charges_e": {"Ga2": 1.56, "C114": -0.42}, "gap_eV": {"r²SCAN+rVV10": 2.99, "HSE06-D3(BJ)": 3.78}, "band_edges_from_the_vacuum_eV": {"r²SCAN+rVV10": {"highest_filled": -5.74, "lowest_empty": -2.75}, "HSE06-D3(BJ)": {"highest_filled": -6.19, "lowest_empty": -2.41}}, "dipole_e_Å": 0.58}, {"state": "the arriving gas", "is": "a molecule of NH₃", "lengths_Å": {"N118–H119": 1.01}, "stiff_vibrations_per_cm": [1670, 1671, 3473, 3592, 3595], "bonded_neighbours_Å": {"N118": "H119 1.01, H120 1.01, H121 1.01", "H119": "N118 1.01"}, "bader_charges_e": {"N118": -1.05, "H119": 0.35}, "homo_lumo_gap_eV": {"r²SCAN+rVV10": 6.23, "HSE06-D3(BJ)": 6.76}}, {"state": "the adsorbed complex", "is": "a minimum off the path, the lowest that was found with the gas whole, which may lie at another site", "energy_eV": -1.61, "lengths_Å": {"N118–H119": 1.02, "N118–Al10": 2.03, "H121–Al10": 2.42}, "bonded_neighbours_Å": {"Al10": "N14 1.78, N31 1.88, N30 1.88, N118 2.03", "N118": "H119 1.02, H120 1.02, H121 1.02, Al10 2.03", "H119": "N118 1.02", "H121": "N118 1.02"}, "bader_charges_e": {"Al10": 2.5, "N118": -1.26, "H119": 0.41, "H121": 0.44, "sum over the atoms from the gas": 0.01}, "gap_eV": {"r²SCAN+rVV10": 2.73, "HSE06-D3(BJ)": 3.52}, "dipole_e_Å": 1.11, "other_bonds_since_the_reactants": "Al10–N118 formed"}, {"state": "the path's start", "is": "a minimum", "energy_eV": -1.25, "lengths_Å": {"H119–C114": 2.35, "N118–H119": 1.02, "Ga2–C114": 3.84, "N118–Ga2": 2.02}, "other_bonds_since_the_reactants": "Ga1–C114 formed"}, {"state": "the saddle", "is": "a saddle", "energy_eV": -0.18, "lengths_Å": {"H119–C114": 1.32, "N118–H119": 1.45, "Ga2–C114": 3.83, "N118–Ga2": 1.91}, "angles_deg": {"N118–H119–C114": 162, "Ga2–C114–H119": 19}, "imaginary_wavenumber_per_cm": 1087, "bonded_neighbours_Å": {"Ga2": "N118 1.91, N22 1.92, N23 1.93, N6 1.95", "C114": "H117 1.09, H116 1.09, H115 1.10, H119 1.32, Ga1 2.22", "N118": "H121 1.01, H120 1.02, Ga2 1.91", "H119": "C114 1.32"}, "bader_charges_e": {"Ga2": 1.7, "C114": -0.43, "N118": -1.26, "H119": 0.37}, "gap_eV": {"r²SCAN+rVV10": 2.85, "HSE06-D3(BJ)": 3.65}, "dipole_e_Å": 0.94, "other_bonds_since_the_reactants": "Ga1–C114 formed"}, {"state": "the path's end", "is": "a minimum", "energy_eV": -0.74, "lengths_Å": {"H119–C114": 1.1, "N118–H119": 2.86, "Ga2–C114": 4.88, "N118–Ga2": 1.86}, "bonded_neighbours_Å": {"Ga2": "N118 1.86, N22 1.95, N23 1.96, N6 1.97", "C114": "H116 1.09, H115 1.09, H117 1.09, H119 1.10", "N118": "H121 1.01, H120 1.02, Ga2 1.86", "H119": "C114 1.10"}, "bader_charges_e": {"Ga2": 1.7, "C114": -0.05, "N118": -1.3, "H119": 0.01}, "gap_eV": {"r²SCAN+rVV10": 3.02, "HSE06-D3(BJ)": 3.81}, "dipole_e_Å": 0.71}, {"state": "the surface after the step", "is": "a minimum", "lengths_Å": {"N118–Ga2": 1.85}, "stiff_vibrations_per_cm": [1561, 3439, 3495, 3588], "bonded_neighbours_Å": {"Ga2": "N118 1.85, N22 1.95, N23 1.95, N6 1.97", "N118": "H121 1.01, H120 1.01, Ga2 1.85"}, "bader_charges_e": {"Ga2": 1.7, "N118": -1.3}, "gap_eV": {"r²SCAN+rVV10": 2.99, "HSE06-D3(BJ)": 3.78}, "band_edges_from_the_vacuum_eV": {"r²SCAN+rVV10": {"highest_filled": -5.72, "lowest_empty": -2.73}, "HSE06-D3(BJ)": {"highest_filled": -6.17, "lowest_empty": -2.39}}, "dipole_e_Å": 0.6}, {"state": "the leaving gas", "is": "a molecule of CH₄", "lengths_Å": {"H119–C114": 1.09}, "bonded_neighbours_Å": {"C114": "H119 1.09, H117 1.09, H116 1.09, H115 1.09", "H119": "C114 1.09"}, "bader_charges_e": {"C114": 0.02, "H119": -0.01}, "homo_lumo_gap_eV": {"r²SCAN+rVV10": 9.73, "HSE06-D3(BJ)": 10.18}}]}, "structures": {"about": "Positions in Å of the reacting groups and the atoms that hold them, with the vacuum along +z. The slab is periodic in its plane, so two bonded atoms may be printed a cell apart. The minima and saddles are r²SCAN+rVV10's.", "the path's start": "Ga1 1.57 2.61 14.01; Ga2 4.69 2.52 13.77; N6 4.71 4.45 13.77; N22 3.13 1.92 12.90; N23 6.28 1.85 12.95; C114 1.52 1.96 15.88; H115 0.48 1.97 16.22; H116 1.87 0.93 15.99; H117 2.06 2.63 16.55; N118 4.71 1.60 15.56; H119 3.85 1.72 16.09; H120 4.75 0.60 15.22; H121 5.50 1.77 16.17", "the saddle": "Ga1 1.61 2.60 13.85; Ga2 4.68 2.51 13.84; N6 4.71 4.46 13.75; N22 3.14 1.92 12.87; N23 6.26 1.85 12.96; C114 1.54 1.94 15.96; H115 0.50 1.93 15.60; H116 1.66 0.95 16.40; H117 1.57 2.73 16.72; N118 4.25 1.92 15.61; H119 2.81 1.98 15.59; H120 4.51 0.94 15.69; H121 4.63 2.42 16.40", "the path's end": "Ga1 1.60 2.65 13.64; Ga2 4.68 2.50 13.93; N6 4.71 4.46 13.75; N22 3.16 1.91 12.87; N23 6.25 1.85 12.96; C114 0.48 1.91 16.34; H115 -0.16 1.12 15.97; H116 0.51 1.89 17.42; H117 0.13 2.90 16.03; N118 4.34 2.04 15.69; H119 1.51 1.74 15.98; H120 4.50 1.05 15.85; H121 4.82 2.55 16.42"}, "notes_on_the_results": {"doubts": ["At the path's start Ga2–C114 parted already. No saddle was located for that, and one may lie higher.", "In the adsorbed complex, from which the barrier counts, the gas is bonded to Al10 and not to the reacting site. It binds there by 1.61 eV in r²SCAN+rVV10, so much of that value may be its release, and not the reaction's own barrier."]}, "run_times": ["relaxations with the learned potential PET-MAD and D3(BJ) (117 atoms): 33 s on 8 vCPUs (AMD EPYC).", "search for the step's paths with the learned potential PET-MAD and D3(BJ), 2 runs (121 atoms): 1,151 to 3,406 s each on 16 vCPUs (AMD EPYC, Intel Xeon).", "r²SCAN+rVV10 relaxation in our DFT code, with the learned potential PET-MAD choosing the steps, 8 runs (116 to 121 atoms): 51 to 324 s each on 16 vCPUs (AMD EPYC, Intel Xeon).", "r²SCAN+rVV10 single point in our DFT code, with a search for lower electronic states, 11 runs (116 to 121 atoms): 93 to 467 s each on 16 vCPUs (AMD EPYC, Intel Xeon).", "r²SCAN+rVV10 relaxation of a molecule in our DFT code, with the learned potential PET-MAD choosing the steps, 2 runs (4 to 5 atoms): 12 to 16 s each on 8 vCPUs (AMD EPYC).", "r²SCAN+rVV10 single point of a molecule in our DFT code, with a search for lower electronic states, 2 runs (4 to 5 atoms): 13 to 287 s each on 8 vCPUs (AMD EPYC, Intel Xeon).", "r²SCAN+rVV10 search for saddles and their ends in our DFT code, with the learned potential PET-MAD choosing the steps (121 atoms): 870 s on 16 vCPUs (AMD EPYC).", "search for the lowest product with the learned potential PET-MAD and D3(BJ), 2 runs (121 atoms): 184 to 194 s each on 16 vCPUs (AMD EPYC, Intel Xeon).", "rev-vdW-DF2 single point in our DFT code, with a search for lower electronic states, 2 runs (116 to 117 atoms): 75 to 97 s each on 16 vCPUs (AMD EPYC).", "RPBE single point in our DFT code, with a search for lower electronic states, 2 runs (116 to 117 atoms): 62 to 189 s each on 16 vCPUs (AMD EPYC, Intel Xeon).", "HSE06-D3(BJ) single point in our DFT code, with a search for lower electronic states, 2 runs (116 to 117 atoms): 21 to 26 s each on one H100.", "ωB97M-V single point in our DFT code, with a search for lower electronic states, 2 runs (116 to 117 atoms): 50 to 64 s each on one H100.", "rev-vdW-DF2 single point of a molecule in our DFT code, with a search for lower electronic states, 2 runs (4 to 5 atoms): 10 to 14 s each on 8 vCPUs (AMD EPYC).", "RPBE single point of a molecule in our DFT code, with a search for lower electronic states, 2 runs (4 to 5 atoms): 6 to 127 s each on 8 vCPUs (AMD EPYC, Intel Xeon).", "HSE06-D3(BJ) single point of a molecule in our DFT code, with a search for lower electronic states, 2 runs (4 to 5 atoms): 11 to 41 s each on 8 vCPUs (AMD EPYC, Intel Xeon).", "ωB97M-V single point of a molecule in our DFT code, with a search for lower electronic states, 2 runs (4 to 5 atoms): 32 to 38 s each on 8 vCPUs (AMD EPYC).", "rev-vdW-DF2 single points on 4 structures in our DFT code, with a search for lower electronic states (121 atoms): 391 s on 16 vCPUs (AMD EPYC).", "RPBE single points on 4 structures in our DFT code, with a search for lower electronic states (121 atoms): 347 s on 16 vCPUs (Intel Xeon).", "HSE06-D3(BJ) single points on 4 structures in our DFT code, with a search for lower electronic states (121 atoms): 96 s on one H100.", "ωB97M-V single points on 4 structures in our DFT code, with a search for lower electronic states (121 atoms): 288 s on one H100.", "r²SCAN+rVV10 force constants by finite differences in our DFT code, 5 runs (116 to 121 atoms): 869 to 2,928 s each on 16 vCPUs (AMD EPYC, Intel Xeon).", "r²SCAN+rVV10 force constants by finite differences in our DFT code, 2 runs (4 to 5 atoms): 40 to 278 s each on 8 vCPUs (AMD EPYC, Intel Xeon)."]}